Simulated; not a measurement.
{"formula": "V4MoSb4", "space_group": "I4/m", "property": "surface energy and work function", "of": {"face": "(2 1 0)", "termination": "VSb (out of V4MoSb2), with Sb at 0.32 Å, V3MoSb (out of V4MoSb2) at 2.24 Å and Sb at 2.58 Å beneath it as cut"}, "method": {"name": "r²SCAN on a slab", "program": "dft", "known_error": "In our r²SCAN tests on four faces of Fe and Ni, work functions were 0.25 to 1.0 eV too low, and Fe's mean surface energy matched measurement; other magnets' are untested."}, "notes": ["The slab was started in the crystal's magnetic order, and no other was tried at the face.", "The surface stress is rough: in our test on one face of a metal, it went from 0.8 to 1.9 N/m with the mesh and the thickness.", "The moments are sizes, for each element's outermost atoms, however deep those lie. Each is within a sphere whose radius is about 0.4 of its atom's shortest bond, so a change in that bond at the face changes the value by that alone.", "The cut isn't flat, but goes round some atoms.", "The cut breaks 10.3 V–Sb (2.73 Å) bonds per nm², for the two new faces together.", "The slab is bare and stoichiometric. A learned potential (PET-OMat) chose its cut and starting positions, from which r²SCAN relaxed it. A reconstruction may have been missed, and no other thickness was tried.", "The values leave out spin–orbit coupling.", "The remaining notes are on the crystal's structure and ground state.", "r²SCAN can give a metal moments that are too large, or that the real one lacks, and can choose the wrong order."], "values": {"surface_energy_J_per_m2": 0.65, "work_function_eV": 4.53, "tensile_surface_stress_averaged_over_directions_N_per_m": 0.3, "outer_atoms_move_out_from_slab_middle_A": {"V": -0.19, "Sb": -0.02}, "moment_within_spheres_of_topmost_atoms_μB": {"V": 1.65, "Mo": 0.64}, "their_moment_within_spheres_in_the_crystal_μB": {"V": 1.45, "Mo": 0.69}}, "structure": {"cell": {"a": 10.113, "c": 3.444}, "sites": [["V", "8h", 0.3166, 0.3895, 0], ["Mo", "2a", 0, 0, 0], ["Sb", "8h", 0.067, 0.287, 0]], "relaxed_in": "r²SCAN", "starting_structure": "a calculated one, made by putting other elements into a structure from the Materials Project or the Crystallography Open Database and relaxing it with the learned potential PET-OMat", "slab": {"atoms": 54, "thickness_A": 13.6, "surface_cell": {"a": 3.44, "b": 22.61, "gamma": 90.0}}}, "ground_state": {"method": "r²SCAN", "program": "dft", "energy_above_hull_meV_per_atom": 60, "magnetic_order": "antiferromagnetic"}, "run_times": {"this_property": ["The learned potential PET-OMat, first guess at the structure, which DFT may not use (18 atoms): 10 s on 4 vCPUs (AMD EPYC).", "The learned potential PET-OMat, screening and relaxations of candidate slabs, 3 runs (at most 96 atoms): from 57 s (1 face) to 3.5 min (13 faces) on 16 vCPUs, summing to 6.1 min.", "r²SCAN relaxation in a fixed cell, 3 runs (spin-polarised, cell with vacuum, 5 steps): from 61 s (36 atoms, 33 k-points) to 5.3 min (54 atoms, 22 k-points) on 16 vCPUs (AMD EPYC), summing to 8.7 min.", "r²SCAN single point, 6 runs (spin-polarised): from 58 s (18 atoms, 720 k-points) to 3.4 min (54 atoms, 48 k-points, cell with vacuum) on 16 vCPUs, summing to 12 min.", "Together these used 7.1 vCPU-hours.", "These runs were for 3 cuts of its faces together."]}}